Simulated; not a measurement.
{"formula": "Ba2Sn3Sb6", "space_group": "Pnma", "property": "spin–orbit splittings at the band edges", "method": {"name": "r²SCAN with spin–orbit coupling", "program": "dft", "known_error": "In our tests on 11 semiconductors with no atom heavier than tellurium, r²SCAN's split-off energies were typically 5% under the measured ones (in Carrier and Wei, arXiv:cond-mat/0403409), while its gaps are usually too narrow, and its spin splittings have had only one test against measurement (Sakano et al., arXiv:1205.3005)."}, "notes": ["The bands, and so the gap, were made self-consistent with spin–orbit coupling, with no atom moved.", "The crystal has an inversion, which with time reversal keeps every level twofold, so no band's spins are split.", "Coordinates of k are in the reciprocal axes of the conventional cell."], "caution": "The crystal's structure or ground state is in some doubt; see the notes after the results.", "values": {"r²SCAN_gap_without_the_coupling_eV": 0.16, "r²SCAN_gap_with_the_coupling_eV": 0.13, "valence_top_at": "near k = (0, 0, 0.17)", "conduction_bottom_at": "near k = (0.42, 0, 0)", "valence_spin_splitting_meV": 0, "valence_spin_splitting_coefficient_α_eV_Å": 0, "conduction_spin_splitting_meV": 0, "conduction_spin_splitting_coefficient_α_eV_Å": 0}, "structure": {"cell": {"a": 13.459, "b": 4.434, "c": 24.806}, "sites": [["Ba", "4c", 0.0492, 0.25, 0.0794], ["Ba", "4c", 0.1305, 0.25, 0.3907], ["Sn", "4c", 0.0423, 0.25, 0.2504], ["Sn", "4c", 0.196, 0.25, 0.733], ["Sn", "4c", 0.3203, 0.25, 0.0973], ["Sb", "4c", 0.0662, 0.25, 0.6439], ["Sb", "4c", 0.1605, 0.25, 0.9214], ["Sb", "4c", 0.3032, 0.25, 0.4966], ["Sb", "4c", 0.348, 0.25, 0.3012], ["Sb", "4c", 0.3851, 0.25, 0.6849], ["Sb", "4c", 0.4301, 0.25, 0.9969]], "relaxed_in": "r²SCAN+rVV10", "starting_structure": "a measured one from the Crystallography Open Database"}, "ground_state": {"method": "r²SCAN+rVV10", "program": "dft", "energy_above_hull_meV_per_atom": 0, "magnetic_order": "none"}, "notes_on_the_results": {"notes": ["Without the coupling, neither edge is a threefold level that lies clear of the other bands, so no split-off energy is given.", "The remaining notes are on the crystal's structure and ground state.", "The ground state's band edges weren't searched for again with spin–orbit coupling, so its gap with that may be too wide.", "In r²SCAN+rVV10, a gap as narrow as this crystal's is often half the real one, or less."]}, "run_times": {"this_property": ["r²SCAN single point (44 atoms, 8 k-points): 38 s on 4 vCPUs (AMD EPYC).", "r²SCAN single point (44 atoms, 24 k-points): 35 s on 16 vCPUs (AMD EPYC).", "r²SCAN single point with band energies, 3 runs (44 atoms, 16 k-points): from 34 s (bands at 14 k-points) to 62 s (bands at 42 k-points) on 16 vCPUs (AMD EPYC), summing to 2.3 min.", "r²SCAN+SOC single point with band energies (44 atoms, 12 k-points, with a search for the band edges over many further k-points): 2.1 min on 16 vCPUs (AMD EPYC).", "Together these used 81 vCPU-minutes."]}}